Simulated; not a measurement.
{"formula": "Cs2CdGe3S8", "space_group": "P2_12_12_1", "property": "the gap and the moments in a hybrid functional", "method": {"name": "a hybrid functional, starting from the crystal as relaxed in r²SCAN+rVV10", "program": "dft", "settings": {"hybrid": "B3LYP"}, "run_in": "B3LYP", "as_run": ["The DFT code calculated the crystal as relaxed in r²SCAN+rVV10, with no atom moved, in B3LYP, which has 20% exact exchange at every range, with parameters fitted to molecules."], "in_general": "Bands and any moments are made self-consistent in the hybrid from the ground state's magnetic order, with atoms held and without spin–orbit coupling. The less a crystal screens, the more exact exchange it needs. In our tests against 125 nonmagnetic solids' measured gaps, HSE06 was mostly nearer where PBE0 gave under 5 eV, which averaged 0.5 too wide. PBE0 was nearer above. Beyond 6.5 eV both fell short. The DFT code gives the levels and the moments, and our own scripts find the band edges among them."}, "notes": ["The DFT code calculated the crystal as relaxed in r²SCAN+rVV10, with no atom moved, in B3LYP, which has 20% exact exchange at every range, with parameters fitted to molecules."], "values": {"band_gap_by_B3LYP_in_eV": 3.7}, "structure": {"cell": {"a": 7.422, "b": 12.317, "c": 17.122}, "sites": [["Cs", "4a", 0.2314, 0.1901, 0.3485], ["Cs", "4a", 0.2466, 0.1273, 0.9469], ["Cd", "4a", 0.026, 1, 0.6527], ["Ge", "4a", 0.0258, 0.5291, 0.3455], ["Ge", "4a", 0.2339, 0.5503, 0.6762], ["Ge", "4a", 0.2398, 0.5582, 0.017], ["S", "4a", 0.0025, 0.1216, 0.7713], ["S", "4a", 0.0056, 0.4186, 0.2383], ["S", "4a", 0.0088, 0.1201, 0.5319], ["S", "4a", 0.0095, 0.4094, 0.4477], ["S", "4a", 0.2137, 0.1309, 0.1506], ["S", "4a", 0.2153, 0.3744, 0.6377], ["S", "4a", 0.2317, 0.382, 0.0539], ["S", "4a", 0.2369, 0.3696, 0.8428]], "relaxed_in": "r²SCAN+rVV10", "starting_structure": "a measured one from the Crystallography Open Database"}, "notes_on_the_results": {"notes": ["Band gap (B3LYP): 3.70 eV, direct, at Γ. The valence bands are as high at a point near k = (0, 0.22, 0), to within 0.01 eV. r²SCAN+rVV10's own gap is 2.69 eV, and direct, at a point near k = (0, 0.22, 0). Here k is in the reciprocal axes of the conventional cell."]}, "run_times": {"this_calculation": ["B3LYP single point with band energies (56 atoms, 4 k-points, bands at 8 k-points): 6.2 min on 32 vCPUs (AMD EPYC)."]}}